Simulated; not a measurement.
{"formula": "Rb3Pb2PuS6", "space_group": "C2/m", "property": "effective masses", "method": {"name": "r²SCAN+rVV10 without spin–orbit coupling or phonons, as the bare bands' conductivity masses, averaged over each edge's carriers at 300 K", "program": "The DFT code and BoltzTraP2 26.3.1", "known_error": "We have no test on magnets or on bands as narrow as its electrons', whose masses depend strongly on the functional, and whose real carriers often hop as small polarons."}, "notes": ["A carrier's mass is the harmonic mean over directions.", "The distance to the next band is the least at one k-point, among the states within 0.1 eV of the edge.", "The masses are averaged over magnetic domains.", "The moments are held in their order, which a real crystal may have lost at 300 K. Another order, even of nearly the same energy, can halve or double a heavy mass.", "Values are capped at 50 mₑ. A heavier mass is only rough, and the interpolation's noise can make it far too light.", "In reality an actinide's 5f bands are much changed by spin–orbit coupling and by correlation, which are left out, so the figures for any edge that is made of them are only a rough guide.", "The remaining notes are on the crystal's structure and ground state.", "A partly filled 5f shell has several states in r²SCAN, and a calculation can end in one that is up to 0.1 eV per atom above the lowest, with another gap and another ranking of the magnetic orders.", "r²SCAN puts the filled 5f levels of plutonium too high and the empty ones too low, so the real gap may be much wider than r²SCAN's.", "r²SCAN+rVV10 can choose the wrong magnetic order, or give one to a crystal that really has none."], "caution": "Some of these results are doubtful; see the notes after them.", "values": {"electron_mass_mₑ": "over 50", "electron_masses_by_direction_mₑ": {"along b": 48, "along a": "over 50", "normal to the ab plane": "over 50"}, "electron_density_of_states_mass_mₑ": 17, "effective_density_of_conduction_states_at_300_K_per_cm3": 1.7e+21, "distance_to_the_next_conduction_band_of_its_spin_eV": 0.09, "hole_mass_mₑ": 1.2, "hole_masses_by_direction_mₑ": {"along b": 0.77, "along a": 0.81, "normal to the ab plane": 41}, "hole_density_of_states_mass_mₑ": 2.6, "effective_density_of_valence_states_at_300_K_per_cm3": 1.1e+20, "distance_to_the_next_valence_band_of_its_spin_eV": 0.29}, "structure": {"cell": {"a": 7.318, "b": 12.615, "c": 7.852, "beta": 107.9}, "sites": [["Rb", "2a", 0, 0, 0], ["Rb", "4g", 0, 0.3222, 0], ["Pb", "4h", 0, 0.1654, 0.5], ["Pu", "2d", 0, 0.5, 0.5], ["S", "4i", 0.268, 0, 0.7015], ["S", "8j", 0.2161, 0.349, 0.6968]], "relaxed_in": "r²SCAN+rVV10", "starting_structure": "a calculated one from the Alexandria database"}, "ground_state": {"method": "r²SCAN+rVV10", "program": "dft", "energy_above_hull_meV_per_atom": 3, "magnetic_order": "antiferromagnetic"}, "notes_on_the_results": {"notes": ["Electrons: 48.1 mₑ along b, 120 along a and over 1400 normal to the ab plane, with a harmonic mean of 99. Their density-of-states mass, with all bands and valleys, is 16.8 mₑ. At the edge's own wavevector, the next band of its spin lies 0.14 eV higher. Among the states within 0.1 eV of the edge, that vertical distance falls to about 0.09 eV.", "The gap of these bands, 0.33 eV, is well under HSE06's, 0.60, so their edges may be other states than the real ones, or have other shapes.", "The magnetic cell is twice as large as the crystal's primitive cell. That folds the bands, so the next band can be the same one, brought from another wavevector.", "The remaining notes are on the crystal's structure and ground state.", "The ground state's moments on plutonium are the spins alone, without the orbital moments that spin–orbit coupling brings. The real moments on plutonium, and their order, may be quite different, or they may vanish."]}, "run_times": {"this_property": ["r²SCAN+rVV10 single point with band energies, 6 runs (24 atoms, 90 k-points, spin-polarised): from 4.1 min (bands at 1 k-point) to 13 min (bands at 320 k-points) on 16 vCPUs (Intel Xeon), summing to 52 min.", "BoltzTraP2, band interpolation and Boltzmann transport (24 atoms, 12 bands, 568 irreducible k-points): 6 s on 4 vCPUs (AMD EPYC).", "Together these used 14 vCPU-hours."]}}